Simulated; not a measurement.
{"formula": "RbAgCdSe2", "space_group": "Cmme", "property": "orbital make-up of the electronic states", "method": {"name": "r²SCAN+rVV10, with Löwdin's projections of the states", "program": "our DFT code", "known_error": "In our tests on 61 crystals, our DFT code and VASP agreed within 0.05 eV on a centre and 1 point on a share nine times in ten, but another choice of orbitals often changes a share by 10 to 60% of itself, and typically moves a centre by 0.1 eV, or by 0.3 for an early metal's d and 0.7 for a metal's p."}, "notes": ["Our DFT code projects the states on free atoms' orbitals, made orthogonal by Löwdin's method, and our own script averages over energy, so counts and shares are approximate.", "A shell's centre is the mean energy of the middle 80% of its filled states, over all its element's atoms, and its marks are the means around their 10% and 90% points. Its count includes its share of the bonds, so a formally empty shell has one too.", "In our tests against measurement (in arXiv:1505.05245 and arXiv:2007.11150), r²SCAN put the d states of Zn and Cd 1.6 to 3.2 eV too high.", "Energies are from the valence-band top, and states are counted down to −12 eV, or −17 for Rb 4p, Cd 4d and Se 4p. A shell may have gaps between its marks, so its centre is a mean and needn't be a level. Weight in a distant band can pull a mark far out, and the centre too.", "The shares of the highest filled and the lowest empty state are means over any states that are degenerate with them. Those within 0.3 eV can differ, since a flatter band nearby can outweigh that state.", "These states are calculated without spin–orbit coupling, which would split Rb 4p and Se 4p.", "The remaining notes are on the crystal's structure and ground state.", "r²SCAN+rVV10 puts Cu's and Ag's filled d levels too high, so such a compound's gap is typically 0.6 to 1.1 eV too narrow, and can close."], "caution": "Some of these results are doubtful; see the notes after them.", "structure": {"cell": {"a": 6.336, "b": 14.398, "c": 6.259}, "sites": [["Rb", "4g", 0, 0.25, 0.2348], ["Ag", "4c", 0, 0, 0], ["Cd", "4b", 0.25, 0, 0.5], ["Se", "8m", 0, 0.1195, 0.7166]], "relaxed_in": "r²SCAN+rVV10", "starting_structure": "a calculated one, made by putting other elements into a structure from the Materials Project or the Crystallography Open Database and relaxing it with the learned potential PET-OMat"}, "values": {"filled_shells": {"Rb 4p": {"electrons_per_atom": 6.0, "centre_eV": -10.96, "lower_mark_eV": -11.0, "upper_mark_eV": -10.9}, "Ag 4d": {"electrons_per_atom": 9.8, "centre_eV": -3.53, "lower_mark_eV": -4.4, "upper_mark_eV": -2.2}, "Cd 4d": {"electrons_per_atom": 10.0, "centre_eV": -8.16, "lower_mark_eV": -8.4, "upper_mark_eV": -8.0}, "Se 4p": {"electrons_per_atom": 5.1, "centre_eV": -1.95, "lower_mark_eV": -4.4, "upper_mark_eV": -0.6}}, "shares_within_0.3_eV_of_the_valence_band_top_percent": {"Se 4p": 60, "Ag 4d": 24, "Cd 4d": 1, "the rest": 15}, "shares_within_0.3_eV_of_the_conduction_band_bottom_percent": {"Se 4p": 21, "Ag 4d": 6, "the rest": 73}, "shares_of_the_highest_filled_state_percent": {"Se 4p": 65, "Ag 4d": 22, "Cd 4d": 2, "the rest": 12}, "shares_of_the_lowest_empty_state_percent": {"Se 4p": 16, "Ag 4d": 7, "the rest": 77}}, "ground_state": {"method": "r²SCAN+rVV10", "program": "our DFT code", "energy_above_hull_meV_per_atom": 22, "magnetic_order": "none"}, "notes_on_the_results": {"notes": ["The highest energy at which Rb 4p holds most of the states is −10.86 eV, and the next band begins 2.20 eV above that.", "The rest of the states lies in shells that aren't named, such as most elements' outer s, or in no orbital, as between the atoms. At the conduction-band bottom it is so large that the named shells are a poor description. Most metals' empty p shells aren't projected on, so their neighbours' counts and shares take in part of that weight."]}, "run_times": {"this_property": ["Our DFT code, r²SCAN+rVV10 single point with density of states (10 atoms, 100 k-points, 900-point k-mesh for the density of states): 45 s on 16 vCPUs (Intel Xeon)."]}}